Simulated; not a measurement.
{"material": "amorphous Al₆₉B₁₆Si₁₅ oxide", "family": "silicate glasses and oxynitrides", "design": {"base": "Al", "second": "B", "second_percent": 16, "third": "Si", "third_percent": 15, "fourth": null, "fourth_percent": 0, "nitrogen": 0}, "nominal_atomic_percent": {"Al": 26.8, "B": 6.21, "O": 61.17, "Si": 5.83}, "method": "One cell of this glass, which learned potentials quenched from the melt and DFT then relaxed. One cell's values scatter about the glass's. Springs kept the hot anions from pairing. So fast a quench leaves more disorder than a real glass has, and the composition may really crystallise or unmix. VASP then calculated the cells in r²SCAN+rVV10 at one k-point, without spin. A cell counts as relaxed if no force is over 0.15 eV/Å. A learned potential proposes how the ions follow a strain or a field, and directions in which it slides are pinned. That can leave one cell's modulus a fifth too high. The moduli are Voigt's averages, an upper bound. Neighbours are counted within 1.32 times the cation's usual distance to its three nearest anions, and their means are over the cations. The mean bond length averages each kind of bond's median. The formation energy is from the elements' crystals and molecules, whose runs had their own cutoff and k-meshes, with no correction. The electrons' responses are plain r²SCAN's. The spectrum is of independent electrons on a finer mesh, with the empty bands raised by HSE06's shift. Tauc's line is fitted where α is 30,000 to 200,000 per cm, and no gap is given where it ends well below the cells' lowest transitions. The index is at 633 nm, from ε∞ in a finite field, with that spectrum's dispersion.", "check_against_measurements": {"summary": "Against measurements on dense films and bulk glasses of oxides and oxynitrides, this method's mean error, and its root-mean-square error in a change, were: density 1% low and 5% (45 cases); Young's modulus 18% low and 21% (29 cases); index 1% high and 3% (34 cases); dielectric constant κ 3% low and 37% (76 cases); Tauc gap 13% low and 23% (31 cases, and 1 with no value). Over amorphous materials of all sorts, they were 1% high and 2% for 50 bond lengths, and 1% high and 13% for 53 coordination numbers. No formation energy or thermal conductivity was compared.", "properties": {"density": {"bar": "met", "least_change_taken_as_resolved": "12%"}, "Young's modulus": {"bar": "missed, with an error in a change of 21% (23% among films), against a bar of 11% and 64% for predicting no change", "least_change_taken_as_resolved": "26%"}, "refractive index": {"bar": "missed, with an error in a change of 4.1% among films, against a bar of 3.5% and 19% for predicting no change", "least_change_taken_as_resolved": "7%"}, "dielectric constant κ": {"bar": "missed, with an error in a change of 37% (45% among films), against a bar of 15% and 90% for predicting no change", "least_change_taken_as_resolved": "45%"}, "Tauc gap": {"bar": "missed, with an error in a change of 23%, against a bar of 9% and 39% for predicting no change", "least_change_taken_as_resolved": "26%"}, "mean bond length": {"bar": "missed, with an error in a change of 2.7% among films, against a bar of 2% and 22% for predicting no change", "least_change_taken_as_resolved": "4%"}, "mean coordination number": {"bar": "missed, with an error in a change of 13% (15% among films), against a bar of 10% and 69% for predicting no change", "least_change_taken_as_resolved": "17%"}}}, "atoms_in_the_cell": {"Al": 26, "B": 6, "O": 60, "Si": 6}, "density_g_per_cm3": 2.883, "youngs_modulus_gpa": 122.894, "mean_coordination": 4.237, "mean_bond_length_angstrom": 1.734, "formation_energy_ev_per_atom": -3.047, "bulk_modulus_gpa": 89.626, "shear_modulus_gpa": 48.328, "failures": [], "structure_from_the_learned_potential": {"cubic_cell_side_angstrom": 10.296, "positions_angstrom": {"Al": [[1.65, 10.018, 6.935], [4.284, 9.237, 0.795], [4.289, 0.29, 6.039], [9.187, 6.946, 0.296], [1.408, 9.022, 4.376], [8.687, 5.523, 3.161], [7.346, 8.906, 0.092], [8.641, 2.329, 6.979], [0.546, 3.727, 3.113], [1.662, 7.086, 7.832], [1.777, 9.505, 9.928], [8.766, 8.453, 3.138], [2.058, 5.787, 3.858], [8.844, 4.155, 0.792], [5.658, 2.34, 4.728], [8.93, 9.846, 5.983], [10.177, 5.002, 8.176], [3.756, 7.729, 5.362], [0.612, 2.051, 0.063], [0.455, 0.185, 2.295], [6.448, 5.135, 1.292], [5.543, 2.789, 7.815], [7.567, 2.187, 10.051], [8.55, 7.14, 7.639], [2.987, 4.909, 7.097], [6.267, 8.483, 6.949]], "B": [[1.752, 7.369, 0.835], [1.751, 3.55, 5.526], [7.436, 0.182, 8.429], [1.107, 2.414, 7.705], [7.615, 4.831, 6.355], [3.84, 0.876, 8.834]], "O": [[0.988, 2.935, 4.632], [5.038, 3.923, 4.668], [3.378, 4.007, 0.422], [1.703, 5.321, 8.257], [9.276, 2.575, 0.003], [3.379, 0.461, 7.588], [7.233, 2.614, 8.367], [7.121, 3.474, 0.853], [2.266, 4.853, 5.408], [5.072, 8.966, 5.807], [4.672, 6.496, 4.487], [1.972, 0.277, 3.259], [4.695, 1.874, 9.038], [1.635, 8.825, 8.321], [7.584, 0.379, 9.853], [6.334, 9.813, 8.085], [6.922, 1.791, 3.687], [0.546, 7.684, 0.332], [4.353, 9.8, 2.411], [9.198, 3.868, 2.522], [2.176, 3.118, 6.792], [9.676, 5.25, 9.874], [4.73, 4.519, 7.731], [0.32, 9.296, 5.808], [2.751, 9.519, 5.574], [3.406, 0.07, 9.911], [7.989, 8.388, 6.554], [5.896, 7.025, 7.764], [3.684, 1.991, 2.07], [1.59, 2.419, 9.032], [2.575, 4.311, 2.953], [2.206, 6.162, 1.204], [9.428, 1.196, 2.744], [4.837, 5.787, 1.634], [8.279, 7.783, 9.286], [10.257, 6.808, 7.564], [7.687, 3.525, 6.028], [3.906, 6.318, 9.457], [8.547, 7.016, 3.963], [6.801, 5.124, 3.159], [8.931, 1.358, 5.427], [4.221, 1.174, 4.443], [8.481, 0.496, 7.594], [6.801, 5.674, 5.68], [5.713, 8.543, 0.295], [10.104, 3.287, 7.558], [0.751, 0.319, 0.54], [5.468, 1.721, 6.395], [8.222, 5.862, 1.368], [1.237, 2.806, 1.582], [6.318, 5.379, 9.777], [0.77, 1.156, 7.206], [8.16, 9.748, 4.217], [0.37, 5.485, 3.472], [3.098, 6.848, 6.81], [8.438, 8.479, 1.398], [0.2, 8.915, 3.04], [8.353, 5.368, 7.404], [2.325, 7.496, 4.193], [2.648, 8.424, 0.777]], "Si": [[8.327, 1.094, 3.92], [2.825, 3.292, 1.744], [3.551, 0.705, 3.044], [5.307, 5.873, 8.68], [3.649, 5.604, 0.609], [5.779, 5.337, 4.432]]}}, "structure_relaxed_by_dft": {"cubic_cell_side_angstrom": 10.296, "positions_angstrom": {"Al": [[1.657, 10.01, 6.935], [4.283, 9.234, 0.79], [4.29, 0.286, 6.041], [9.183, 6.956, 0.306], [1.405, 9.015, 4.377], [8.693, 5.514, 3.169], [7.344, 8.911, 0.096], [8.657, 2.33, 6.977], [0.547, 3.715, 3.112], [1.671, 7.085, 7.822], [1.765, 9.496, 9.933], [8.752, 8.447, 3.15], [2.039, 5.786, 3.863], [8.853, 4.158, 0.786], [5.639, 2.34, 4.729], [8.936, 9.85, 5.99], [10.178, 5.009, 8.176], [3.76, 7.734, 5.352], [0.613, 2.047, 0.063], [0.447, 0.176, 2.297], [6.454, 5.138, 1.295], [5.536, 2.796, 7.819], [7.568, 2.196, 10.045], [8.56, 7.151, 7.645], [2.994, 4.913, 7.089], [6.268, 8.483, 6.942]], "B": [[1.749, 7.377, 0.855], [1.762, 3.535, 5.523], [7.425, 0.194, 8.418], [1.122, 2.412, 7.709], [7.63, 4.834, 6.356], [3.835, 0.877, 8.834]], "O": [[0.998, 2.916, 4.627], [5.029, 3.929, 4.668], [3.372, 4.012, 0.417], [1.706, 5.32, 8.248], [9.28, 2.578, 10.286], [3.379, 0.459, 7.581], [7.231, 2.609, 8.357], [7.123, 3.477, 0.849], [2.271, 4.847, 5.401], [5.077, 8.969, 5.797], [4.687, 6.514, 4.478], [1.975, 0.265, 3.247], [4.689, 1.881, 9.039], [1.645, 8.817, 8.323], [7.566, 0.386, 9.852], [6.327, 9.828, 8.059], [6.905, 1.783, 3.695], [0.541, 7.693, 0.346], [4.371, 9.805, 2.406], [9.203, 3.857, 2.514], [2.191, 3.117, 6.796], [9.679, 5.261, 9.876], [4.733, 4.526, 7.736], [0.324, 9.299, 5.809], [2.753, 9.502, 5.573], [3.397, 0.065, 9.908], [7.994, 8.395, 6.56], [5.889, 7.033, 7.761], [3.689, 1.999, 2.077], [1.606, 2.409, 9.041], [2.557, 4.316, 2.946], [2.21, 6.169, 1.217], [9.417, 1.183, 2.741], [4.841, 5.777, 1.642], [8.281, 7.793, 9.29], [10.265, 6.822, 7.574], [7.722, 3.53, 6.022], [3.903, 6.327, 9.464], [8.538, 7.007, 3.973], [6.806, 5.11, 3.163], [8.934, 1.359, 5.423], [4.209, 1.172, 4.45], [8.481, 0.505, 7.59], [6.796, 5.669, 5.689], [5.708, 8.544, 0.268], [10.119, 3.293, 7.559], [0.742, 0.316, 0.543], [5.463, 1.728, 6.396], [8.227, 5.859, 1.374], [1.237, 2.795, 1.582], [6.325, 5.393, 9.783], [0.782, 1.154, 7.208], [8.151, 9.746, 4.23], [0.35, 5.472, 3.499], [3.102, 6.848, 6.799], [8.425, 8.481, 1.408], [0.187, 8.911, 3.053], [8.367, 5.378, 7.407], [2.324, 7.491, 4.18], [2.646, 8.433, 0.794]], "Si": [[8.317, 1.091, 3.922], [2.823, 3.294, 1.74], [3.554, 0.703, 3.041], [5.308, 5.883, 8.687], [3.649, 5.607, 0.614], [5.782, 5.342, 4.431]]}}, "run_times": ["melt and quench on the learned potential PET-MAD-S 1.6 (with VASP's single points, to correct its pressure), 6 runs (98 to 103 atoms): 3,797 to 9,754 s each on 4 vCPUs (AMD EPYC).", "r²SCAN+rVV10 relaxation in VASP, 6 runs (98 to 103 atoms): 227 to 373 s each on 16 vCPUs (AMD EPYC, Intel Xeon).", "r²SCAN response to a field in VASP, 4 runs (98 to 103 atoms): 552 to 827 s each on 16 vCPUs (AMD EPYC, Intel Xeon).", "r²SCAN+rVV10 force constants in VASP, 4 runs (98 to 103 atoms): 405 to 591 s each on 16 vCPUs (AMD EPYC).", "r²SCAN+rVV10 elastic constants in VASP, 6 runs (98 to 103 atoms): 530 to 766 s each on 16 vCPUs (AMD EPYC, Intel Xeon).", "HSE06 levels in VASP, 4 runs (98 to 103 atoms): 74 to 150 s each on 16 vCPUs (AMD EPYC, Intel Xeon).", "r²SCAN optical spectrum in VASP, 4 runs (98 to 103 atoms): 278 to 760 s each on 16 vCPUs (AMD EPYC, Intel Xeon)."]}